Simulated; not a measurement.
{"formula": "K2Y2ZrSe6", "space_group": "C2/m", "property": "band gap", "method": {"name": "HSE06, without phonons or spin–orbit coupling, but for the values that name the coupling", "program": "dft", "known_error": "In our tests on 150 semiconductors to which it gave 1 to 4 eV, HSE06 missed the measured gap by 0.3 eV on average, and was up to about 1 eV too narrow in ionic ones."}, "notes": ["The change that spin–orbit coupling makes to the gap is from HSE06 made self-consistent with it.", "In our tests on 16 gaps under 4 eV, HSE06 with the coupling was 0.2 eV narrower than measured on average, and it can be 1 eV narrower in an ionic crystal.", "Coordinates of k are in the reciprocal axes of the conventional cell."], "values": {"band_gap_eV": 2.2, "gap_type": "indirect", "valence_top_at": "Γ", "conduction_bottom_at": "zone-boundary point k = (0, 1, 0)", "least_direct_gap_eV": 2.75, "least_direct_gap_at": "zone-boundary point k = (0, 1, 0)", "band_gap_with_spin_orbit_eV": 2.05, "least_direct_gap_with_spin_orbit_eV": 2.64}, "structure": {"cell": {"a": 7.032, "b": 12.095, "c": 8.05, "beta": 107.37}, "sites": [["K", "4g", 0, 0.1706, 0], ["Y", "4h", 0, 0.3331, 0.5], ["Zr", "2c", 0, 0, 0.5], ["Se", "4i", 0.2487, 0, 0.2982], ["Se", "8j", 0.2296, 0.1586, 0.7033]], "relaxed_in": "r²SCAN+rVV10", "starting_structure": "a calculated one from the Alexandria database"}, "ground_state": {"method": "r²SCAN+rVV10", "program": "dft", "energy_above_hull_meV_per_atom": 12, "band_gap_eV": 1.73, "magnetic_order": "none"}, "run_times": {"this_property": ["HSE06 single point with band energies, 2 runs (11 atoms, bands at 4 k-points): 13 s (18 k-points) and 21 s (30 k-points) on 16 vCPUs (AMD EPYC).", "r²SCAN+SOC single point with band energies (11 atoms, 3×3×3 k-mesh, with a search for the band edges over many further k-points): 12 s on 16 vCPUs (AMD EPYC).", "HSE06+SOC single point with band energies (11 atoms, 18 k-points, bands at 1 k-point): 2.5 min on 32 vCPUs (Intel Xeon).", "r²SCAN single point, 2 runs (11 atoms): 10 s (30 k-points) and 16 s (108 k-points) on 4 vCPUs (AMD EPYC).", "r²SCAN single point with band energies (11 atoms, 30 k-points, bands at 77 k-points): 9 s on 16 vCPUs (AMD EPYC).", "r²SCAN single point with band energies (11 atoms, 30 k-points, bands at 10 k-points): 11 s on 4 vCPUs (Intel Xeon).", "Together these used 97 vCPU-minutes."]}}